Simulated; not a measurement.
{"formula": "Ag4Si", "space_group": "P-42_1c", "property": "electric field gradients and quadrupole couplings", "method": {"name": "r²SCAN", "program": "dft", "known_error": "In our tests on 74 crystals, 83 quadrupole couplings of various elements lay typically 10% from the measured ones, and within 25% four times in five, though small ones can be far off."}, "notes": ["The gradients are for atoms at rest. Vzz is the tensor's principal value of largest size."], "caution": "Some of these results are doubtful; see the notes after them.", "values": {"sites": {"Ag": {"Vzz_1e21_V_per_m2": -6.56, "asymmetry": 0.67, "Vzz_axis": "at 13° to its shortest bond (to Si)"}, "Si": {"Vzz_1e21_V_per_m2": 0.92, "asymmetry": 0.0}}}, "structure": {"cell": {"a": 5.522, "c": 5.761}, "sites": [["Ag", "8e", 0.1536, 0.2484, 0.3401], ["Si", "2a", 0, 0, 0]], "relaxed_in": "r²SCAN", "starting_structure": "a calculated one from the Alexandria database"}, "ground_state": {"method": "r²SCAN", "program": "dft", "energy_above_hull_meV_per_atom": 107, "magnetic_order": "none"}, "notes_on_the_results": {"notes": ["By Löwdin's projections, Ag's d orbitals hold 9.82 electrons, and dxy + dx²−y² − (dxz + dyz)/2 − dz² is +0.08, with z along the axis of Vzz. These counts move charge from anions to cations, so they compare only between sites with like neighbours, and to about 0.03 electron. A positive imbalance makes Vzz more positive, but uneven p orbitals, which aren't counted, often outweigh it.", "At Si, a coarser mesh of k-points may change the gradient by up to a quarter, or by 0.04 × 10²¹ V/m² where it is small."]}, "run_times": {"this_property": ["r²SCAN single point with electric field gradients (10 atoms, 2,268 k-points): 29 s on 16 vCPUs (Intel Xeon).", "r²SCAN single point with electric field gradients (10 atoms, 1,024 k-points): 80 s on 4 vCPUs (Intel Xeon).", "r²SCAN single point (10 atoms, 490 k-points): 47 s on 4 vCPUs (Intel Xeon).", "Together these used 16 vCPU-minutes."]}}